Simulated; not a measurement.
{"formula": "K2HfF6", "space_group": "Fm-3m", "property": "large polarons", "method": {"name": "r²SCAN, by Fröhlich's model and Feynman's solution of it, from the band masses, the Born charges and the vibrations at Γ", "program": "dft", "known_error": "In our tests on six simple semiconductors and halides, the electrons' coupling lay within 20% of the value that follows from measurements in five (listed by Devreese, arXiv:cond-mat/0004497) and was half of it in CuCl (whose measured phonon we took from memory), and holes, edges of d or f bands and compounds of Pb, Bi or Po weren't tested."}, "notes": ["Spin–orbit coupling is left out. Where an edge is made of the levels of Hf, other than s levels, it can change that carrier's mass severalfold, and the other values change with the mass.", "Masses are in electron masses, at the polar phonons' energy from each band edge, and α is the Fröhlich coupling. The model leaves out short-range forces, which can trap a carrier whatever its α.", "The remaining notes are on the crystal's structure and ground state.", "A real form can lie above another if it is made at high pressure or temperature. DFT can also misrank two forms, as r²SCAN puts rutile above anatase, and hcp Co above bcc.", "The gap of a halide in r²SCAN is typically 25 to 35% too narrow, by our tests."], "caution": "Some of these results are doubtful; see the notes after them.", "structure": {"cell": {"a": 8.506}, "sites": [["K", "8c", 0.25, 0.25, 0.25], ["Hf", "4a", 0, 0, 0], ["F", "24e", 0.2342, 0, 0]], "relaxed_in": "r²SCAN", "starting_structure": "a calculated one from the Materials Project"}, "values": {"electron_frohlich_coupling": null, "electron_polaron_binding_meV": null, "electron_polaron_mass_m_e": null, "hole_frohlich_coupling": null, "hole_polaron_binding_meV": null, "hole_polaron_mass_m_e": null, "mean_longitudinal_polar_phonon_meV": null}, "ground_state": {"method": "r²SCAN", "program": "dft", "energy_above_hull_meV_per_atom": 92, "magnetic_order": "none"}, "notes_on_the_results": {"notes": ["A vibration at Γ is imaginary, at 80i cm⁻¹, so the crystal would distort. That vibration's kinetic energy is 100% F.", "ε∞ is 1.98. What follows is for the undistorted crystal, and leaves out any vibration that stays imaginary with the long wave's own field. By the others, 1/ε∞ − 1/ε₀, as a mean over directions, is 0.424. The longitudinal polar modes that screen most lie between 15 and 70 meV. One mean stands for them only roughly. Of all this, only ε∞ counts as a value.", "Electrons, at Γ: the conductivity mass is 0.57, and α uses ⟨√m⟩² = 0.57. Summed over the polar modes, α is 7.15, and with a mean phonon of 30 meV the length √(ħ/2mω) is 15.0 Å. The polaron is bound by 247 meV, and its mass is 9.3. The polaron's binding and mass are unsure, since so strongly coupled a carrier may well trap itself and hop, which a large polaron's model doesn't describe. None of these numbers for the electrons counts as a value, since the crystal would distort.", "Holes, at Γ: the conductivity mass is 6.5, and α uses ⟨√m⟩² = 7.9, over 3 bands. Summed over the polar modes, α is 26.64, and with a mean phonon of 30 meV the length √(ħ/2mω) is 4.0 Å. The polaron is bound by 2310 meV, and its mass is 91000. With the band's anisotropy, the coupling is taken to add to the polaron's mass as α = 29.36 would in a round band. The bands' mixing, which is left out, would make the polaron heavier. By direction and band, the masses run from about 4.4 to 57 or more, so one mass stands for them only roughly. The polaron's binding and mass are unsure, since so strongly coupled a carrier may well trap itself and hop, which a large polaron's model doesn't describe. None of these numbers for the holes counts as a value, since the crystal would distort.", "The remaining notes are on the crystal's structure and ground state.", "The crystal lies 92 meV per atom above another structure of this formula, one from the Materials Project in space group C2/c."]}, "run_times": {"this_property": ["r²SCAN DFPT Γ-point phonons, permittivity and Born charges with their ground state (9 atoms, 4×4×4 k-mesh, further k-points of its own for the field's response): 56 s on 4 vCPUs (Intel Xeon Platinum 8223CL).", "r²SCAN single point with band energies (9 atoms, 4×4×4 k-mesh, bands at 49 k-points): 14 s on 4 vCPUs (Intel Xeon).", "Together these used 4.7 vCPU-minutes."]}}